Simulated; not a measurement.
{"formula": "Ca2AgGe", "space_group": "P4/mmm", "property": "relaxed structure and formation energy", "method": {"name": "r²SCAN", "program": "dft", "known_error": "On alloys and other crystals with few anions or none in our tests, it missed measured formation enthalpies by 0.05 eV per atom and volumes by 1.5% on average. Its competing phases and elements may have used any of our builds. Put on one zero, their energies agreed within 0.13 meV per atom in nine of ten, but about one magnetic run in fifty ended in another state."}, "notes": ["A learned potential took the relaxation's first steps, and DFT finished it. No distortion of lower symmetry was looked for, except any that an order of spins or orbitals brings, so the crystal may be unstable against one.", "The hull is built from a list of measured and predicted phases of these elements, in the same method. Most of those were relaxed by a learned potential and then loosely by DFT, which in a few left the potential's cell as it was.", "In our tests the cohesive energies of 22 transition metals missed by 0.4 eV per atom on average, and a compound carries its elements' errors in proportion.", "The states at the Fermi level are averaged over about 0.1 eV.", "The formation energy is relative to fcc Ca, fcc Ag and diamond Ge."], "structure": {"cell": {"a": 3.559, "c": 7.641}, "sites": [["Ca", "2g", 0, 0, 0.2594], ["Ag", "1c", 0.5, 0.5, 0], ["Ge", "1d", 0.5, 0.5, 0.5]], "relaxed_in": "r²SCAN", "before_relaxation": {"source": "a calculated one from the Alexandria database", "space_group": "P4/mmm", "cell": {"a": 3.552, "c": 7.824}, "sites": [["Ca", "2g", 0, 0, 0.2568], ["Ag", "1c", 0.5, 0.5, 0], ["Ge", "1d", 0.5, 0.5, 0.5]]}}, "values": {"formation_energy_eV_per_atom": -0.459, "energy_above_hull_meV_per_atom": 107, "cohesive_energy_eV_per_atom": 3.19, "band_gap_eV": 0.0, "states_at_fermi_level_per_eV_per_atom": 0.35, "unenhanced_sommerfeld_coefficient_mJ_per_K2_per_mol_of_atoms": 0.82, "density_g_per_cm3": 4.47, "volume_Å3_per_atom": 24.19, "magnetic_order": "none", "dimensions_of_bonding": 3, "is_polar": false, "nearest_neighbours_Å": {"Ca–Ge": 3.12, "Ca–Ag": 3.2}, "neighbours": {"Ca": "4 Ge at 3.12 Å, 4 Ag at 3.20 Å and 4 Ca at 3.56 Å", "Ag": "8 Ca at 3.20 Å and 4 Ag at 3.56 Å", "Ge": "8 Ca at 3.12 Å"}, "shortest_distances_of_other_pairs_Å": {"Ge–Ge": 3.56, "Ag–Ge": 3.82}, "lowest_mixture_of_other_formulas": [{"formula": "Ca2Ge", "space_group": "Pnma", "share_of_atoms": 0.536, "formation_energy_eV_per_atom": -0.723, "structure_is_from": "the Materials Project"}, {"formula": "Ca2Ag7", "space_group": "Cmcm", "share_of_atoms": 0.321, "formation_energy_eV_per_atom": -0.218, "structure_is_from": "the Materials Project"}, {"formula": "CaGe", "space_group": "Cmcm", "share_of_atoms": 0.143, "formation_energy_eV_per_atom": -0.757, "structure_is_from": "the Materials Project"}], "energy_above_that_mixture_meV_per_atom": 107}, "notes_on_the_results": {"notes": ["Another structure of this formula, one from the Materials Project in space group Fm-3m, lies 60 meV per atom below the crystal. That structure has a formation energy of −0.518 eV per atom and 24.0 Å³ per atom, and is listed with 4 atoms in its primitive cell. On its own mesh of k-points, that structure's gap is zero in r²SCAN.", "No lower state came from starting with parallel or opposed spins."]}, "run_times": {"relaxation_and_ground_state": ["The learned potential PET-MAD, first guess at the structure, which DFT may not use (4 atoms): 13 s on 4 vCPUs (AMD EPYC).", "r²SCAN single point, 11 runs: from 6 s (4 atoms, 392 k-points, light settings) to 21 s (8 atoms, 200 k-points, spin-polarised, light settings) on 4 vCPUs (Intel Xeon), summing to 2.1 min.", "r²SCAN relaxation (4 atoms, 384 k-points, 4 steps): 12 s on 4 vCPUs (Intel Xeon).", "r²SCAN relaxation (4 atoms, 2,028 k-points, 4 steps): 5 s on 16 vCPUs (AMD EPYC).", "r²SCAN single point with band energies (4 atoms, 486 k-points, bands at 205 k-points): 14 s on 4 vCPUs (Intel Xeon).", "Together these used 12 vCPU-minutes."]}}